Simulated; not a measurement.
{"formula": "Ag3RuO4", "space_group": "P4_122", "property": "a calculation that gave no result", "of": {"calculation": "the dielectric response"}, "method": {"name": "the dielectric response, for the crystal as relaxed in r²SCAN", "program": "dft"}, "notes": ["Perturbation theory here doesn't take r²SCAN with spin. So this calculation moves atoms for the vibrations and the Born charges, and takes the electronic permittivity from HSE06, or failing that from PBEsol. It also repeats the whole in PBEsol, for comparison.", "The remaining notes are on the crystal's structure and ground state.", "r²SCAN can choose the wrong magnetic order, or give one to a crystal that really has none."], "caution": "The crystal's structure or ground state is in some doubt; see the notes after the results.", "structure": {"cell": {"a": 7.138, "c": 8.384}, "sites": [["Ag", "4a", 0, 0.1888, 0], ["Ag", "4a", 0, 0.743, 0], ["Ag", "4b", 0.5, 0.7996, 0], ["Ru", "4b", 0.5, 0.2844, 0], ["O", "8d", 0.0967, 0.3077, 0.7369], ["O", "8d", 0.3063, 0.486, 0.9829]], "relaxed_in": "r²SCAN", "starting_structure": "a measured one from the Crystallography Open Database"}, "ground_state": {"method": "r²SCAN", "program": "dft", "energy_above_hull_meV_per_atom": 16, "magnetic_order": "antiferromagnetic"}, "notes_on_the_results": {"notes": ["It was stopped before it finished.", "The remaining notes are on the crystal's structure and ground state.", "Without a U, the gap in r²SCAN of a compound with moments on an open d shell can be several times too narrow.", "The ground state leaves out spin–orbit coupling, which is strong on Ru, and can change or remove the moments, and with them the order and any gap."]}, "run_times": {"this_calculation": ["r²SCAN finite-difference Γ-point phonons with their ground state, unfinished (64 atoms, 54 k-points, spin-polarised): 5.6 h on 16 vCPUs (AMD EPYC)."]}}